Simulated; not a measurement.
{"formula": "V0.75Ga1.25O3", "space_group": "C2/c", "property": "random alloy", "of": {"alloy": "(V1-xGax)2O3", "x": 0.625}, "method": {"name": "r²SCAN+U (U = 1 eV on V) on a special quasirandom cell of 60 atoms, at 0 K and without the entropy of mixing; the gap is HSE06's without spin–orbit coupling, from that cell's highest filled level to its lowest empty one", "program": "The DFT code, and icet 4.0 for the arrangement", "known_error": "In our tests on seven magnetic oxides of Ti or V, HSE06's gap was 0.9 to 2.2 eV wider than the measured one."}, "notes": ["The gap is that of one small arrangement, whose outermost levels may lie on a few atoms, so it can differ in a larger cell.", "r²SCAN+U can choose the wrong magnetic order for an end member, or give one to a crystal that really has none.", "The distances are means over each shared site's 6 nearest atoms.", "The formation energy is relative to V's fitted energy, α-Ga and O₂'s fitted energy."], "values": {"band_gap_eV": 2.79, "mixing_energy_meV_per_atom": 17.2, "interaction_parameter_eV_per_shared_site": 0.184, "formation_energy_eV_per_atom": -2.275, "net_spin_moment_μB_per_atom": null, "mean_sizes_of_spin_moments_in_atomic_spheres_μB": {"V": 1.5}, "density_g_per_cm3": 5.83, "volume_Å3_per_atom": 9.87, "volume_above_vegards_law_percent": 0.4, "mean_nearest_neighbour_distances_Å": {"V–O": 2.03, "Ga–O": 2.01}}, "structure": {"cell": {"a": 8.663, "b": 5.035, "c": 5.38, "beta": 122.72}, "sites": [[{"V": 0.375, "Ga": 0.625}, "8f", 0.1034, 0.2501, 0.0619], ["O", "4e", 0, 0.0573, 0.25], ["O", "8f", 0.152, 0.4012, 0.7509]], "relaxed_in": "r²SCAN+U", "starting_structure": "one between the relaxed V2O3 and Ga2O3, both begun in the structure of V2O3, which is a measured one from the Crystallography Open Database"}, "ground_state": {"method": "r²SCAN+U", "program": "dft", "energy_above_hull_meV_per_atom": 36}, "notes_on_the_results": {"notes": ["Among measured and predicted phases the hull is of GaVO3 (C2/c) and Ga2O3 (C2/m), and lies 19 meV per atom below the end members in this structure, from which the mixing energy is taken.", "The cell's spins were started in the antiferromagnetic order that was found for V2O3, with its ions' orbitals filled as in the end members. No other start was tried, so a lower state may exist, and a real alloy's spins may be disordered. The mixing energy is taken from each end member's own lowest state, which for Ga2O3 has no moments.", "The cell's net moment of 0.03 μB per atom doesn't count as a value, since it depends on how this one arrangement shares the atoms between the two directions of spin.", "The structure is the supercell's average, in V2O3's symmetry, and the atoms lie up to 0.07 Å from its sites. A learned potential took the relaxation's first steps, and DFT finished it."]}, "run_times": {"this_property": ["r²SCAN+U single point, 13 runs: from 5 s (10 atoms, 320 k-points, light settings) to 16 s (10 atoms, 108 k-points, spin-polarised) on 4 vCPUs, summing to 2.4 min.", "r²SCAN+U single point, 12 runs (spin-polarised): from 6 s (20 atoms, 200 k-points, light settings) to 26 s (20 atoms, 160 k-points, light settings) on 16 vCPUs, summing to 2.5 min.", "r²SCAN+U search for the lowest filling of the orbitals, 3 runs (spin-polarised, light settings): from 11 s (20 atoms, 18 k-points) to 63 s (10 atoms, 3×3×3 k-mesh) on 4 vCPUs, summing to 97 s.", "r²SCAN+U relaxation (10 atoms, 432 k-points, spin-polarised, 5 steps): 16 s on 4 vCPUs (Intel Xeon 6975P-C).", "r²SCAN+U relaxation, 4 runs (spin-polarised): from 18 s (20 atoms, 90 k-points, 10 steps) to 31 s (20 atoms, 90 k-points, 12 steps) on 16 vCPUs (AMD EPYC), summing to 98 s.", "r²SCAN+U single point with band energies, 5 runs (20 atoms, 200 k-points, spin-polarised): from 7 s (bands at 8 k-points) to 27 s (bands at 198 k-points) on 16 vCPUs (AMD EPYC), summing to 78 s.", "The learned potential PET-MAD, first guess at the structure, which DFT may not use (20 atoms): 14 s on 4 vCPUs (AMD EPYC).", "r²SCAN single point, 3 runs: from 13 s (10 atoms, 384 k-points) to 19 s (20 atoms, 60 k-points, spin-polarised) on 4 vCPUs (AMD EPYC), summing to 49 s.", "r²SCAN single point (20 atoms, 200 k-points): 9 s on 16 vCPUs (AMD EPYC).", "r²SCAN relaxation, 2 runs (20 atoms): 7 s (36 k-points, 2 steps) and 8 s (60 k-points, 5 steps) on 16 vCPUs (AMD EPYC).", "r²SCAN relaxation (20 atoms, 48 k-points, 8 steps): 21 s on 4 vCPUs (AMD EPYC).", "r²SCAN single point with band energies (10 atoms, 384 k-points, bands at 199 k-points): 10 s on 16 vCPUs (AMD EPYC).", "r²SCAN single point with band energies, 2 runs (10 atoms, 384 k-points): 14 s (bands at 32 k-points) and 14 s (bands at 27 k-points) on 4 vCPUs (AMD EPYC).", "The learned potential PET-OMat, relaxations of the shaken end members, with the choice of their supercell (60 atoms): 35 s on 4 vCPUs (AMD EPYC).", "icet and the learned potential PET-OMat, search for a special quasirandom structure, and its relaxation to start DFT from (60 atoms): 34 s on 4 vCPUs (AMD EPYC).", "r²SCAN+U relaxation, unconverged (60 atoms, 36 k-points, spin-polarised, 6 steps): 6.6 min on 16 vCPUs (AMD EPYC).", "r²SCAN+U relaxation (60 atoms, 36 k-points, spin-polarised, 3 steps): 2.9 min on 16 vCPUs (AMD EPYC).", "r²SCAN+U single point (60 atoms, 72 k-points, spin-polarised): 3.8 min on 16 vCPUs (AMD EPYC).", "r²SCAN+U single point with band energies, 2 runs (60 atoms, 72 k-points, spin-polarised): 5.6 min (bands at 61 k-points) and 7.5 min (bands at 94 k-points) on 16 vCPUs (AMD EPYC).", "HSE06 single point with band energies (60 atoms, 12 k-points, bands at 3 k-points, spin-polarised): 3.5 min on 32 vCPUs (AMD EPYC).", "Together these used 11 vCPU-hours.", "Its runs, timed or not, include those on its pure end members."]}}